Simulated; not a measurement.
{"formula": "Sc5MgCu4", "space_group": "P4/mmm", "property": "plasma frequency and Fermi velocity", "method": {"name": "r²SCAN", "program": "The DFT code and BoltzTraP2 26.3.1", "known_error": "In our tests on 28 metals, its plasma frequencies missed the measured ones by 13% in the median and were mostly too high, most of all in the magnets Fe and FeSn, at 1.7 and 2.6 times the measured."}, "notes": ["BoltzTraP2 interpolated the bands from 128 irreducible k-points. The sums over the Fermi surface are at 300 K, without spin–orbit coupling. The plasma frequency is Drude's, unscreened. All electrons are taken to have one mean free path λ, which isn't calculated. Correlations that make electrons heavier are left out."], "values": {"plasma_frequency_eV": 4.42, "rms_fermi_velocity_1e5_m_per_s": 4.61, "resistivity_times_mean_free_path_1e-16_ohm_m2": 12.1, "lowest_plasma_frequency_eV": 3.68, "highest_plasma_frequency_eV": 4.74, "resistivity_times_mean_free_path_along_best_axis_1e-16_ohm_m2": 10.5, "resistivity_times_mean_free_path_along_worst_axis_1e-16_ohm_m2": 17.8}, "structure": {"cell": {"a": 3.238, "c": 17.45}, "sites": [["Sc", "1a", 0, 0, 0], ["Sc", "2g", 0, 0, 0.1854], ["Sc", "2g", 0, 0, 0.3687], ["Mg", "1d", 0.5, 0.5, 0.5], ["Cu", "2h", 0.5, 0.5, 0.0921], ["Cu", "2h", 0.5, 0.5, 0.2799]], "relaxed_in": "r²SCAN", "starting_structure": "a calculated one from the Alexandria database"}, "ground_state": {"method": "r²SCAN", "program": "dft", "energy_above_hull_meV_per_atom": 4, "magnetic_order": "none"}, "notes_on_the_results": {"notes": ["The plasma frequency is 4.74 eV in the ab plane and 3.68 along c, with a root mean square of 4.42. On their own k-mesh, these sums have 0.64 states per eV and atom at the Fermi level.", "The resistivity times λ is 10.5 × 10⁻¹⁶ Ω m² in the ab plane and 17.8 along c, with a harmonic mean of 12.1."]}, "run_times": {"this_property": ["r²SCAN single point with band energies (10 atoms, 288 k-points, bands at 56 k-points): 20 s on 4 vCPUs (AMD EPYC).", "r²SCAN single point with band energies, 2 runs (10 atoms, 288 k-points): 11 s (bands at 128 k-points) and 19 s (bands at 320 k-points) on 16 vCPUs (AMD EPYC).", "BoltzTraP2, band interpolation and Boltzmann transport, 2 runs (10 atoms, 9 bands): 6 s (56 irreducible k-points) and 7 s (128 irreducible k-points) on 4 vCPUs (AMD EPYC).", "Together these used 10 vCPU-minutes."]}}